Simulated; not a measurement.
{"formula": "InSbSe", "space_group": "Cm", "property": "effective masses", "method": {"name": "r²SCAN+rVV10 without spin–orbit coupling or phonons, as the bare bands' conductivity masses, averaged over each edge's carriers at 300 K", "program": "The DFT code and BoltzTraP2 26.3.1", "known_error": "In our tests against HSE06 with spin–orbit coupling, r²SCAN's mean masses were 8% off for the electrons of 12 semiconductors and 13% off for the holes of nine, which were mostly too light."}, "notes": ["The layers lie in the ab plane.", "A carrier's mass is the harmonic mean over directions.", "The distance to the next band is the least at one k-point, among the states within 0.1 eV of the edge.", "Spin–orbit coupling on its heavy atoms can change the masses markedly.", "Coordinates of k are in the reciprocal axes of the conventional cell.", "The remaining notes are on the crystal's structure and ground state.", "Without spin–orbit coupling, a narrow gap in r²SCAN+rVV10 of a compound of Sb, Te, Hg or Tl can be too wide as well as too narrow."], "structure": {"cell": {"a": 12.872, "b": 4.129, "c": 7.381, "beta": 115.65}, "sites": [["In", "2a", 0, 0, 0], ["In", "2a", 0.2273, 0, 0.6477], ["Sb", "2a", 0.2315, 0, 0.0343], ["Sb", "2a", 0.8854, 0, 0.2563], ["Se", "2a", 0.4497, 0, 0.7414], ["Se", "2a", 0.6363, 0, 0.4209]], "relaxed_in": "r²SCAN+rVV10", "starting_structure": "a calculated one from the Alexandria database"}, "values": {"electron_mass_mₑ": 0.2, "electron_masses_by_direction_mₑ": {"along b": 0.13, "at 12° from [101]": 0.19, "at 20° from c": 0.5}, "electron_mass_within_layers_mₑ": 0.18, "electron_density_of_states_mass_mₑ": 0.34, "effective_density_of_conduction_states_at_300_K_per_cm3": 5e+18, "conduction_bottom_at": "near k = (0.59, 0, 0.09)", "distance_to_the_next_conduction_band_eV": 0.84, "hole_mass_mₑ": 0.5, "hole_masses_by_direction_mₑ": {"at 6° from the normal to the ab plane": 0.23, "along b": 0.81, "at 6° from a": 2.3}, "hole_mass_within_layers_mₑ": 1.2, "hole_density_of_states_mass_mₑ": 1.4, "effective_density_of_valence_states_at_300_K_per_cm3": 4.3e+19, "valence_top_at": "near k = (0.54, 0, −0.11)", "distance_to_the_next_valence_band_eV": 0.22}, "ground_state": {"method": "r²SCAN+rVV10", "program": "dft", "energy_above_hull_meV_per_atom": 31, "magnetic_order": "none"}, "run_times": {"this_property": ["r²SCAN+rVV10 single point with band energies, 2 runs (6 atoms, 60 k-points): 8 s (bands at 2 k-points) and 19 s (bands at 86 k-points) on 4 vCPUs (AMD EPYC).", "r²SCAN+rVV10 single point with band energies, 4 runs (6 atoms, 60 k-points): from 10 s to 14 s (both of those: bands at 320 k-points) on 16 vCPUs (AMD EPYC), summing to 47 s.", "BoltzTraP2, band interpolation and Boltzmann transport (6 atoms, 3 bands, 580 irreducible k-points): 8 s on 4 vCPUs (AMD EPYC).", "Together these used 15 vCPU-minutes."]}}